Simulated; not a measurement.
{"formula": "Ca2BN2F", "space_group": "Pnma", "property": "phonon spectrum", "method": {"name": "harmonic phonons by finite displacements in r²SCAN", "program": "The DFT code for the forces and phonopy 4.13 for the interpolation, with our own scripts for the force constants and sums", "known_error": "In our tests of r²SCAN on insulators without moments, the highest optical frequency at Γ, without any longitudinal shift, was typically 1.3% from the measured one (91 crystals) and the entropy at 298 K 1.2% (62), with nine in ten within about 6 and 4%, but one soft polar mode was 30% too low."}, "notes": ["The force constants are from frozen waves at 8 distinct wavevectors, on a superlattice that is at least 7 Å across.", "The LO–TO splitting is from Born charges and ε∞ found by perturbation theory with r²SCAN.", "On a superlattice under 10 Å across the displacements may be off by 5% or more, since it has few of the long waves on which they rest.", "The sums over the modes are given whether or not the crystal survives to each temperature, and leave out anharmonicity and thermal expansion.", "An instability between the calculated wavevectors could be missed, as could a weak one to a uniform strain.", "The Debye temperature is that of a Debye spectrum with the same mean frequency, and can lie far from the usual one, which rests on the sound waves.", "The dispersion's lines are in the reciprocal axes of the conventional cell, and run from Γ up to the wave that doubles the primitive cell. A point with * is interpolated, which is least sure for the lowest branches, and can make a real mode imaginary. At ζ = 0 the longitudinal modes have their shift for that direction. On a superlattice under 10 Å across, a low mode with * can be off by half or more, as one was in our test of HfVGe.", "Wavevectors q are in the reciprocal axes of the conventional cell.", "The remaining notes are on the crystal's structure and ground state.", "The gap in r²SCAN is typically 20 to 30% too narrow, by our tests."], "structure": {"cell": {"a": 9.151, "b": 3.649, "c": 9.948}, "sites": [["Ca", "4c", 0.0255, 0.25, 0.1568], ["Ca", "4c", 0.1755, 0.25, 0.5261], ["B", "4c", 0.2355, 0.25, 0.8246], ["N", "4c", 0.1533, 0.25, 0.9368], ["N", "4c", 0.3215, 0.25, 0.7178], ["F", "4c", 0.4593, 0.25, 0.105]], "relaxed_in": "r²SCAN", "starting_structure": "a calculated one from the Materials Project"}, "values": {"has_imaginary_modes": false, "highest_frequency_cm-1": 1827, "optical_frequencies_at_gamma_cm-1": [59, 99, 107, 115, 122, 124, 127, 135, 146, 155, 155, 158, 167, 167, 171, 210, 218, 222, 224, 225, 231, 232, 233, 235, 237, 241, 252, 257, 259, 259, 267, 269, 269, 273, 279, 282, 284, 286, 290, 304, 304, 304, 307, 312, 315, 317, 354, 354, 355, 395, 403, 417, 418, 606, 607, 607, 608, 624, 628, 629, 640, 1087, 1088, 1090, 1091, 1745, 1759, 1776, 1827], "frequencies_at_zone_boundary_cm-1": {"q = (0, 0, 1/2)": [37, 37, 65, 65, 104, 104, 115, 115, 123, 123, 136, 136, 152, 152, 156, 156, 177, 177, 206, 206, 222, 222, 228, 228, 234, 234, 243, 243, 248, 248, 259, 259, 265, 265, 276, 276, 280, 280, 288, 288, 302, 302, 306, 306, 311, 311, 314, 314, 321, 321, 390, 390, 398, 398, 433, 433, 606, 606, 607, 607, 626, 626, 636, 636, 1089, 1089, 1090, 1090, 1763, 1763, 1824, 1824], "q = (1/2, 0, 0)": [61, 61, 65, 65, 95, 95, 108, 108, 124, 124, 145, 145, 146, 146, 161, 161, 172, 172, 200, 200, 216, 216, 227, 227, 233, 233, 240, 240, 250, 250, 259, 259, 271, 271, 273, 273, 280, 280, 280, 280, 295, 295, 308, 308, 311, 311, 324, 324, 343, 343, 383, 383, 393, 393, 433, 433, 607, 607, 607, 607, 627, 627, 638, 638, 1088, 1088, 1091, 1091, 1751, 1751, 1817, 1817], "q = (1/2, 0, 1/2)": [64, 64, 67, 67, 71, 71, 92, 92, 147, 147, 147, 147, 160, 160, 164, 164, 186, 186, 189, 189, 210, 210, 229, 229, 232, 232, 237, 237, 248, 248, 259, 259, 266, 266, 276, 276, 277, 277, 280, 280, 306, 306, 306, 306, 310, 310, 310, 310, 350, 350, 375, 375, 403, 403, 422, 422, 607, 607, 607, 607, 629, 629, 634, 634, 1089, 1089, 1090, 1090, 1766, 1766, 1814, 1814], "q = (1/2, 1/2, 0)": [124, 124, 124, 124, 156, 156, 156, 156, 175, 175, 175, 175, 194, 194, 194, 194, 205, 205, 205, 205, 220, 220, 220, 220, 255, 255, 255, 255, 265, 265, 265, 265, 277, 277, 277, 277, 286, 286, 286, 286, 296, 296, 296, 296, 328, 328, 328, 328, 366, 366, 366, 366, 381, 381, 381, 381, 622, 622, 622, 622, 626, 626, 626, 626, 1084, 1084, 1084, 1084, 1744, 1744, 1744, 1744], "q = (0, 1/2, 0)": [125, 125, 135, 135, 140, 140, 166, 166, 169, 169, 175, 175, 185, 185, 186, 186, 211, 211, 214, 214, 217, 217, 223, 223, 252, 252, 260, 260, 263, 263, 272, 272, 276, 276, 280, 280, 284, 284, 288, 288, 289, 289, 292, 292, 318, 318, 350, 350, 354, 354, 369, 369, 377, 377, 388, 388, 619, 619, 624, 624, 625, 625, 627, 627, 1084, 1084, 1085, 1085, 1742, 1742, 1746, 1746], "q = (0, 1/2, 1/2)": [126, 126, 142, 142, 148, 148, 157, 157, 168, 168, 180, 180, 180, 180, 189, 189, 210, 210, 214, 214, 218, 218, 222, 222, 250, 250, 259, 259, 264, 264, 269, 269, 276, 276, 282, 282, 285, 285, 286, 286, 287, 287, 289, 289, 321, 321, 348, 348, 356, 356, 367, 367, 377, 377, 392, 392, 619, 619, 623, 623, 625, 625, 628, 628, 1084, 1084, 1085, 1085, 1742, 1742, 1746, 1746], "q = (1/2, 1/2, 1/2)": [129, 129, 129, 129, 158, 158, 158, 158, 165, 165, 165, 165, 198, 198, 198, 198, 210, 210, 210, 210, 220, 220, 220, 220, 250, 250, 250, 250, 263, 263, 263, 263, 280, 280, 280, 280, 287, 287, 287, 287, 294, 294, 294, 294, 328, 328, 328, 328, 367, 367, 367, 367, 382, 382, 382, 382, 621, 621, 621, 621, 626, 626, 626, 626, 1084, 1084, 1084, 1084, 1744, 1744, 1744, 1744]}, "dispersion_cm-1": {"(ζ, 0, 0)": {"ζ = 0": [0, 0, 0, 59, 99, 107, 115, 122, 124, 127, 135, 146, 155, 155, 158, 167, 170, 171, 210, 218, 222, 224, 225, 231, 232, 233, 235, 237, 246, 252, 257, 259, 259, 267, 269, 269, 279, 282, 284, 286, 290, 302, 304, 304, 307, 312, 315, 317, 350, 354, 355, 395, 403, 409, 418, 442, 606, 607, 607, 608, 624, 629, 636, 640, 1087, 1088, 1090, 1091, 1745, 1759, 1807, 1827], "ζ = 1/4*": [34, 36, 59, 64, 95, 99, 103, 108, 130, 131, 144, 148, 150, 152, 161, 164, 170, 181, 185, 215, 216, 223, 225, 230, 233, 234, 235, 239, 244, 255, 259, 259, 261, 266, 272, 279, 280, 282, 282, 284, 290, 296, 305, 308, 311, 312, 314, 320, 341, 351, 371, 389, 396, 404, 425, 439, 607, 607, 607, 607, 625, 628, 637, 640, 1087, 1088, 1091, 1091, 1746, 1757, 1810, 1824], "ζ = 1/2": [61, 61, 65, 65, 95, 95, 108, 108, 124, 124, 145, 145, 146, 146, 161, 161, 172, 172, 200, 200, 216, 216, 227, 227, 233, 233, 240, 240, 250, 250, 259, 259, 271, 271, 273, 273, 280, 280, 280, 280, 295, 295, 308, 308, 311, 311, 324, 324, 343, 343, 383, 383, 393, 393, 433, 433, 607, 607, 607, 607, 627, 627, 638, 638, 1088, 1088, 1091, 1091, 1751, 1751, 1817, 1817]}, "(0, ζ, 0)": {"ζ = 0": [0, 0, 0, 59, 99, 107, 115, 122, 124, 127, 135, 146, 155, 155, 158, 167, 167, 171, 210, 218, 222, 225, 229, 231, 232, 233, 235, 237, 241, 252, 257, 259, 267, 269, 269, 273, 279, 282, 284, 286, 290, 292, 304, 304, 304, 307, 315, 317, 354, 355, 355, 395, 403, 417, 418, 447, 607, 607, 608, 624, 624, 628, 629, 640, 1087, 1088, 1090, 1091, 1745, 1759, 1776, 1827], "ζ = 1/4*": [71, 90, 98, 119, 120, 126, 151, 155, 156, 160, 160, 171, 175, 178, 186, 193, 195, 200, 200, 211, 225, 225, 231, 234, 240, 243, 248, 250, 256, 257, 259, 262, 264, 268, 272, 272, 277, 281, 283, 287, 291, 293, 300, 304, 314, 316, 322, 332, 353, 357, 362, 373, 384, 388, 389, 430, 613, 614, 615, 624, 625, 627, 627, 634, 1084, 1084, 1086, 1089, 1741, 1749, 1760, 1786], "ζ = 1/2": [125, 125, 135, 135, 140, 140, 166, 166, 169, 169, 175, 175, 185, 185, 186, 186, 211, 211, 214, 214, 217, 217, 223, 223, 252, 252, 260, 260, 263, 263, 272, 272, 276, 276, 280, 280, 284, 284, 288, 288, 289, 289, 292, 292, 318, 318, 350, 350, 354, 354, 369, 369, 377, 377, 388, 388, 619, 619, 624, 624, 625, 625, 627, 627, 1084, 1084, 1085, 1085, 1742, 1742, 1746, 1746]}, "(0, 0, ζ)": {"ζ = 0": [0, 0, 0, 59, 99, 107, 115, 122, 124, 127, 135, 146, 155, 155, 158, 167, 167, 174, 210, 218, 222, 224, 229, 231, 232, 233, 235, 241, 246, 252, 257, 259, 259, 267, 269, 273, 279, 280, 282, 286, 290, 304, 304, 304, 307, 312, 315, 317, 329, 355, 355, 395, 403, 417, 418, 442, 606, 607, 607, 608, 624, 628, 632, 640, 1087, 1088, 1091, 1091, 1745, 1776, 1822, 1827], "ζ = 1/4*": [19, 33, 52, 57, 101, 102, 113, 119, 124, 130, 132, 142, 155, 155, 156, 163, 167, 190, 193, 215, 224, 225, 225, 231, 233, 235, 235, 243, 247, 252, 259, 259, 260, 268, 268, 279, 281, 282, 284, 286, 291, 303, 305, 307, 308, 313, 313, 315, 328, 334, 372, 395, 401, 410, 423, 440, 606, 607, 607, 607, 625, 627, 633, 639, 1088, 1089, 1090, 1091, 1750, 1772, 1823, 1826], "ζ = 1/2": [37, 37, 65, 65, 104, 104, 115, 115, 123, 123, 136, 136, 152, 152, 156, 156, 177, 177, 206, 206, 222, 222, 228, 228, 234, 234, 243, 243, 248, 248, 259, 259, 265, 265, 276, 276, 280, 280, 288, 288, 302, 302, 306, 306, 311, 311, 314, 314, 321, 321, 390, 390, 398, 398, 433, 433, 606, 606, 607, 607, 626, 626, 636, 636, 1089, 1089, 1090, 1090, 1763, 1763, 1824, 1824]}}, "density_of_states": {"bin_width_cm-1": 100, "percent_of_modes": [3, 21, 35, 17, 2, 0, 11, 0, 0, 0, 6, 0, 0, 0, 0, 0, 0, 5, 1]}, "mean_frequency_cm-1": 418, "mean_frequency_by_element_cm-1": {"Ca": 214, "B": 791, "N": 518, "F": 250}, "debye_temperature_of_the_mean_frequency_K": 801, "widest_gap_cm-1": 648, "branch_groups": [{"branches": 56, "range_cm-1": [0, 447], "kinetic_energy_percent": {"Ca": 43, "N": 30, "F": 21}}, {"branches": 8, "range_cm-1": [606, 640], "kinetic_energy_percent": {"B": 70, "N": 29}}, {"branches": 4, "range_cm-1": [1082, 1091], "kinetic_energy_percent": {"N": 99}}, {"branches": 4, "range_cm-1": [1739, 1827], "kinetic_energy_percent": {"B": 71, "N": 29}}], "zero_point_energy_meV_per_atom": 77.7, "vibrational_free_energy_meV_per_atom": {"50 K": 78, "100 K": 76, "200 K": 68, "298 K": 51, "600 K": -34, "1000 K": -201}, "vibrational_entropy_J_per_K_mol_atoms": {"50 K": 0.8, "100 K": 4.2, "200 K": 12.5, "298 K": 19.4, "600 K": 33.9, "1000 K": 45.7}, "isochoric_heat_capacity_J_per_K_mol_atoms": {"50 K": 2.2, "100 K": 8.2, "200 K": 15.6, "298 K": 18.7, "600 K": 22.3, "1000 K": 23.7}, "isochoric_specific_heat_at_298_K_J_per_g_K": 0.814, "mean_on_site_force_constant_N_per_m": {"Ca": 126, "B": 603, "N": 364, "F": 75}, "rms_displacement_along_one_axis_at_298_K_Å": {"Ca": 0.089, "B": 0.085, "N": 0.098, "F": 0.101}, "rms_displacement_along_one_axis_at_0_K_Å": {"Ca": 0.049, "B": 0.058, "N": 0.062, "F": 0.063}, "rms_displacement_by_axis_at_298_K_Å": {"Ca": {"a": 0.086, "b": 0.085, "c": 0.094}, "B": {"a": 0.086, "b": 0.085, "c": 0.084}, "N": {"a": 0.097, "b": 0.103, "c": 0.092}, "F": {"a": 0.098, "b": 0.1, "c": 0.106}}}, "ground_state": {"method": "r²SCAN", "program": "dft", "energy_above_hull_meV_per_atom": 0, "magnetic_order": "none"}, "notes_on_the_results": {"notes": ["The optical frequencies at Γ are without the shift of the longitudinal modes, which takes none above the highest.", "The zone's boundary is listed only where a wave doubles the cell. The softest mode there has 58% of its kinetic energy on Ca, 25% on N and 11% on F, and moves the atoms mostly along b. N moves furthest."]}, "run_times": {"this_property": ["r²SCAN single point (24 atoms, 48 k-points): 21 s on 4 vCPUs (AMD EPYC).", "r²SCAN single point, 98 runs: from 7 s (24 atoms, 48 k-points) to 35 s (48 atoms, 24 k-points) on 16 vCPUs (AMD EPYC), summing to 35 min.", "r²SCAN DFPT permittivity and Born charges with their ground state (24 atoms, 32 k-points, further k-points of its own for the field's response): 16 s on 16 vCPUs (AMD EPYC).", "phonopy, phonon spectrum and thermal properties from given force constants (24 atoms): 5 s on 4 vCPUs (AMD EPYC).", "phonopy, phonon density of states from given force constants (24 atoms): 3 s on 4 vCPUs (AMD EPYC).", "phonopy, phonon dispersion from given force constants (24 atoms): 2 s on 4 vCPUs (AMD EPYC).", "Together these used 9.6 vCPU-hours."]}}